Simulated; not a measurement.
{"material": "Na on InAlAs₂(110)", "family": "semiconductors under one contact", "design": {"semiconductor": "InAlAs2", "face": "(110)", "contact": "Na"}, "name": "Na on InAlAs₂(110)", "semiconductor": "InAlAs2", "semiconductor_face": "(110)", "contact": "Na", "contact_structure": "bcc", "contact_space_group": "Im-3m", "spin": "none, so any magnetic order is left out", "terminating_element": null, "segregated_element": null, "method": "Periodic cells of alternating semiconductor and contact, each with two interfaces and its own orientation of the contact, which takes the strain. The learned potential PET-MAD chose each cell's endings and arrangement. Our DFT code then relaxed all but the semiconductor's middle in r²SCAN (PAW, 480 eV). A barrier joins r²SCAN's Fermi level to the bulk's HSE06 band edges through the electrostatic potential in that middle, with spin–orbit coupling in the valence edge. It and the interface energy are means of the cell's two interfaces. The interface energy is against the bulk semiconductor and the strained contact, whose strain energy is the learned potential's, at the chemical potentials given, which are in the middle of any range that is left free, and against the pure element for any added atoms. That with no reservoir has each cell at the potentials that favour it least, of those that the two crystals allow with the difference between the two mixed elements held as given. A relaxation has settled once its forces are under 0.12 eV/Å and the next step promises under 0.03 eV, or once they are under 0.35 eV/Å and two steps have gained under 0.03 eV.", "check_against_measurements": {"summary": "The calculated electron barriers were compared with 84 published values, for cleanly laid metals and a few silicides on 16 semiconductors, and their difference between two semiconductors under one contact was 0.42 eV off (root mean square), or 0.38 eV without two partly finished cases. Diamond, SiC, GaN and ZnO were then set aside, as their barriers had been 0.6 to 1.2 eV off in separate checks of changing the contact, and on the other eleven it was 0.30 eV off, against 0.58 eV for predicting none, with barriers that were 0.16 eV too low on average, and nearly 0.4 eV on ZnS, ZnTe and CdTe. The difference between two contacts on one III–V crystal was worse than predicting none, and so was that between two nitrides or other such compounds on Si or Ge. On Ge, counting a later comparison, six of the seven contacts that were calculated under 0.35 eV measure 0.49 to 0.60. The ordered alloys, InAs, GaSb, AlSb, AlP, BP, BAs, BeTe, CdSe, the polar faces of CdS, compound contacts on any of these but Si and Ge, hole barriers, interface energies and the effect of changing the face are unchecked.", "properties": {"electron barrier": {"bar": "missed, with an error in a change of 0.42 eV, against a bar of 0.40 and 1.50 for predicting no change, once two partly finished cases are counted", "least_change_taken_as_resolved": "0.45 eV"}}, "failed": {"a barrier's change between two contacts on one III–V crystal": "an error in a change of 0.22 eV, against a bar of 0.40 and 0.17 for predicting no change", "a barrier's change between two nitrides or other such compounds on Si or Ge": "an error in a change of 0.36 eV, against a bar of 0.40 and 0.26 for predicting no change"}}, "notes": ["arsenic's chemical potential is against its layers as r²SCAN relaxed them, which lie much further apart than in grey arsenic", "every interface is clean and at 0 K; the search lets the outer 3 to 4 Å of each crystal mix, which for a reactive metal can take up most or all of the contact, as that may be only 11 Å thick", "the search is short and can miss the lowest arrangement, and the barriers have no image lowering or band bending", "the k-mesh is shifted to leave out the zone's centre, so states at a band's very edge aren't sampled; a negative barrier means that the Fermi level lies in the band, and its size is rough", "VASP supplied the band edges' small steps from the k-mesh to the true extrema, and the spin–orbit shift", "the two mixed elements' chemical potentials differ as the energies of formation of InAs and AlAs do, or as nearly as the contact allows", "InAlAs₂ is an ordered crystal, which stands for the alloy with equal parts"], "caution": "Some of these results are doubtful; see the notes after them.", "electron_barrier_eV": 0.3, "hole_barrier_eV": 1.06, "hse06_band_gap_eV": 1.36, "interface_energy_J_per_m2": -0.76, "interface_energy_with_no_reservoir_J_per_m2": -0.55, "values_are": "means over the cells", "cells_without_a_result": 0, "barrier_standard_error_eV": 0.17, "barrier_standard_error_is": "from the difference between a cell's two interfaces", "chemical_potentials_against_the_elements_eV": {"In": -0.37, "Al": -0.85, "As": -0.37, "Na": 0.0}, "cells": [{"contact_face": "(100)", "contact_strains_percent": [4.4, -1.2], "area_angstrom2": 73.6, "formula": "Al16As39In18Na29", "electron_barrier_eV": 0.33, "hole_barrier_eV": 1.03, "interface_energy_J_per_m2": -0.94, "rough_electron_barriers_at_the_semiconductors_upper_and_lower_faces_from_the_field_in_its_middle_eV": [-0.02, 0.68], "depth_of_the_deepest_atom_whose_bonding_differs_from_the_bulks_angstrom": 4.1, "k_mesh": [4, 2, 1], "largest_force_eV_per_angstrom": 0.113, "relaxation_settled": true, "thickest_mixed_layer_angstrom": 5.9, "contact_atoms": 29, "contact_atoms_over_3.6_angstrom_from_the_semiconductors": 0, "structure_from_the_learned_potential": {"lattice_angstrom": [[0.0, 5.901, 0.0], [-12.467, 0.0, 0.0], [-2.116, -2.02, 36.085]], "species": ["As", "Na", "Na", "As", "Na", "Na", "Na", "Na", "As", "As", "Na", "Al", "Na", "Na", "As", "As", "As", "In", "In", "In", "Al", "Al", "Al", "As", "As", "As", "As", "As", "As", "In", "In", "In", "Al", "As", "Al", "As", "Al", "As", "As", "As", "As", "In", "In", "In", "Al", "As", "Al", "As", "Al", "As", "As", "As", "As", "In", "In", "In", "Al", "As", "Al", "As", "Al", "As", "As", "As", "In", "As", "In", "In", "Al", "Al", "As", "Al", "As", "As", "Na", "Na", "In", "As", "As", "In", "Na", "Na", "Na", "Na", "Na", "Na", "In", "As", "As", "As", "Na", "Na", "Na", "Na", "Na", "Na", "Na", "Na", "Na", "Na", "Na", "Na"], "cartesian_positions_angstrom": [[-1.565, 4.53, -14.905], [-3.184, 1.87, -14.316], [-8.754, 0.843, -14.174], [-5.889, 0.411, -13.322], [-0.304, 0.827, -13.344], [-0.477, 3.705, -12.195], [-3.404, 4.645, -12.408], [-7.035, 3.706, -12.424], [-10.36, 2.172, -12.134], [-2.52, 1.829, -11.604], [-10.284, 5.174, -11.392], [-4.778, 1.093, -11.171], [-7.847, 0.999, -10.962], [-0.178, 1.233, -10.098], [-4.323, 4.947, -9.413], [-12.419, 4.47, -9.346], [-8.173, 4.504, -9.427], [-2.317, 3.243, -9.333], [-6.007, 2.916, -9.415], [-10.236, 2.922, -9.372], [-8.259, 5.818, -7.311], [-0.016, 5.835, -7.282], [-4.184, 5.996, -7.212], [-2.084, 1.422, -7.341], [-10.367, 1.272, -7.328], [-6.261, 1.399, -7.256], [-8.311, 4.554, -5.194], [-4.156, 4.554, -5.194], [0.0, 4.554, -5.194], [-10.389, 2.951, -5.194], [-6.233, 2.951, -5.194], [-2.078, 2.951, -5.194], [-8.311, 0.0, -3.117], [-10.389, 1.348, -3.117], [-4.156, 0.0, -3.117], [-6.233, 1.348, -3.117], [0.0, 0.0, -3.117], [-2.078, 1.348, -3.117], [-8.311, 4.554, -1.039], [-4.156, 4.554, -1.039], [0.0, 4.554, -1.039], [-10.389, 2.951, -1.039], [-6.233, 2.951, -1.039], [-2.078, 2.951, -1.039], [-8.311, 0.0, 1.039], [-10.389, 1.348, 1.039], [-4.156, 0.0, 1.039], [-6.233, 1.348, 1.039], [0.0, 0.0, 1.039], [-2.078, 1.348, 1.039], [-8.311, 4.554, 3.117], [-4.156, 4.554, 3.117], [0.0, 4.554, 3.117], [-10.389, 2.951, 3.117], [-6.233, 2.951, 3.117], [-2.078, 2.951, 3.117], [-8.311, 0.0, 5.194], [-10.389, 1.348, 5.194], [-4.156, 0.0, 5.194], [-6.233, 1.348, 5.194], [0.0, 0.0, 5.194], [-2.078, 1.348, 5.194], [-8.26, 4.484, 7.159], [-4.208, 4.496, 7.264], [-10.4, 3.025, 7.174], [-0.002, 4.662, 7.393], [-2.098, 2.967, 7.283], [-6.236, 2.766, 7.384], [-8.427, 5.842, 9.15], [-4.23, 5.809, 9.337], [-2.123, 1.331, 9.458], [-12.304, 6.096, 9.539], [-10.254, 1.627, 9.4], [-6.338, 1.215, 9.616], [-0.11, 3.191, 9.921], [-6.612, 3.817, 10.615], [-9.569, 3.899, 10.978], [-4.212, 4.7, 11.486], [-11.813, 5.13, 11.786], [-2.759, 2.66, 11.733], [-8.783, 0.832, 12.077], [-1.89, 5.72, 12.628], [-5.436, 0.89, 12.918], [-12.33, 2.776, 13.448], [-10.734, 0.081, 14.646], [-5.213, 3.796, 14.062], [-8.892, 3.465, 13.812], [-2.771, 2.042, 14.304], [-7.478, 5.566, 14.656], [-10.652, 2.898, 15.859], [-9.012, 4.944, 17.049], [-7.728, 2.006, 16.386], [-2.59, 5.014, 15.695], [-0.868, 2.033, 16.532], [0.338, 4.898, 18.163], [-10.343, 2.164, 18.759], [-5.818, 5.193, 17.182], [-3.979, 2.011, 18.339], [-2.873, 4.826, 19.479], [-0.866, 1.678, 21.019], [-8.315, 5.824, 20.314], [-6.541, 2.984, 20.438]]}, "structure_relaxed_in_r2scan": {"lattice_angstrom": [[0.0, 5.901, 0.0], [-12.467, 0.0, 0.0], [-2.117, -2.03, 36.147]], "species": ["As", "Na", "Na", "As", "Na", "Na", "Na", "Na", "As", "As", "Na", "Al", "Na", "Na", "As", "As", "As", "In", "In", "In", "Al", "Al", "Al", "As", "As", "As", "As", "As", "As", "In", "In", "In", "Al", "As", "Al", "As", "Al", "As", "As", "As", "As", "In", "In", "In", "Al", "As", "Al", "As", "Al", "As", "As", "As", "As", "In", "In", "In", "Al", "As", "Al", "As", "Al", "As", "As", "As", "In", "As", "In", "In", "Al", "Al", "As", "Al", "As", "As", "Na", "Na", "In", "As", "As", "In", "Na", "Na", "Na", "Na", "Na", "Na", "In", "As", "As", "As", "Na", "Na", "Na", "Na", "Na", "Na", "Na", "Na", "Na", "Na", "Na", "Na"], "cartesian_positions_angstrom": [[-1.569, 4.554, -14.924], [-3.2, 1.888, -14.338], [-8.807, 0.856, -14.222], [-5.905, 0.454, -13.302], [-0.295, 0.847, -13.388], [-0.473, 3.714, -12.24], [-3.39, 4.68, -12.437], [-7.035, 3.695, -12.482], [-10.366, 2.157, -12.067], [-2.538, 1.846, -11.593], [-10.275, 5.161, -11.41], [-4.798, 1.122, -11.173], [-7.846, 0.997, -10.975], [-0.194, 1.219, -10.126], [-4.317, 4.951, -9.417], [-12.416, 4.474, -9.329], [-8.181, 4.505, -9.412], [-2.31, 3.256, -9.335], [-6.008, 2.926, -9.4], [-10.244, 2.909, -9.375], [-8.26, 5.816, -7.317], [-0.013, 5.839, -7.281], [-4.176, 5.992, -7.222], [-2.079, 1.424, -7.333], [-10.367, 1.274, -7.305], [-6.255, 1.392, -7.244], [-8.311, 4.554, -5.194], [-4.156, 4.554, -5.194], [0.0, 4.554, -5.194], [-10.389, 2.951, -5.194], [-6.233, 2.951, -5.194], [-2.078, 2.951, -5.194], [-8.311, 0.0, -3.117], [-10.389, 1.348, -3.117], [-4.156, 0.0, -3.117], [-6.233, 1.348, -3.117], [0.0, 0.0, -3.117], [-2.078, 1.348, -3.117], [-8.311, 4.554, -1.039], [-4.156, 4.554, -1.039], [0.0, 4.554, -1.039], [-10.389, 2.951, -1.039], [-6.233, 2.951, -1.039], [-2.078, 2.951, -1.039], [-8.311, 0.0, 1.039], [-10.389, 1.348, 1.039], [-4.156, 0.0, 1.039], [-6.233, 1.348, 1.039], [0.0, 0.0, 1.039], [-2.078, 1.348, 1.039], [-8.311, 4.554, 3.117], [-4.156, 4.554, 3.117], [0.0, 4.554, 3.117], [-10.389, 2.951, 3.117], [-6.233, 2.951, 3.117], [-2.078, 2.951, 3.117], [-8.311, 0.0, 5.194], [-10.389, 1.348, 5.194], [-4.156, 0.0, 5.194], [-6.233, 1.348, 5.194], [0.0, 0.0, 5.194], [-2.078, 1.348, 5.194], [-8.265, 4.491, 7.15], [-4.219, 4.505, 7.247], [-10.395, 3.02, 7.192], [-0.009, 4.659, 7.375], [-2.11, 2.968, 7.288], [-6.244, 2.769, 7.401], [-8.448, 5.843, 9.156], [-4.239, 5.805, 9.333], [-2.14, 1.321, 9.421], [-12.311, 6.106, 9.52], [-10.258, 1.637, 9.415], [-6.343, 1.211, 9.595], [-0.127, 3.185, 9.925], [-6.664, 3.765, 10.698], [-9.6, 3.928, 11.034], [-4.238, 4.682, 11.452], [-11.866, 5.156, 11.752], [-2.698, 2.695, 11.725], [-8.718, 0.822, 12.13], [-1.93, 5.733, 12.641], [-5.395, 0.884, 12.951], [-12.326, 2.8, 13.452], [-10.693, 0.074, 14.679], [-5.216, 3.773, 14.11], [-8.805, 3.416, 13.849], [-2.756, 2.067, 14.281], [-7.428, 5.566, 14.672], [-10.666, 2.965, 15.839], [-8.972, 4.933, 17.082], [-7.698, 2.005, 16.409], [-2.584, 5.017, 15.748], [-0.882, 2.04, 16.574], [0.342, 4.882, 18.147], [-10.343, 2.153, 18.744], [-5.811, 5.18, 17.206], [-3.958, 1.998, 18.34], [-2.83, 4.784, 19.461], [-0.858, 1.76, 20.923], [-8.359, 5.761, 20.312], [-6.541, 2.956, 20.453]]}}, {"contact_face": "(110)", "contact_strains_percent": [-1.2, -1.6], "area_angstrom2": 49.0, "formula": "Al12As28In12Na20", "electron_barrier_eV": 0.06, "hole_barrier_eV": 1.3, "interface_energy_J_per_m2": -0.64, "rough_electron_barriers_at_the_semiconductors_upper_and_lower_faces_from_the_field_in_its_middle_eV": [0.14, -0.02], "k_mesh": [4, 4, 1], "largest_force_eV_per_angstrom": 0.108, "relaxation_settled": true, "thickest_mixed_layer_angstrom": 4.8, "contact_atoms": 20, "contact_atoms_over_3.6_angstrom_from_the_semiconductors": 2, "structure_from_the_learned_potential": {"lattice_angstrom": [[4.156, 5.901, 0.0], [-4.156, 5.901, 0.0], [-0.181, 3.432, 39.054]], "species": ["As", "As", "Al", "Na", "Na", "Na", "As", "Na", "As", "As", "In", "In", "Al", "Al", "As", "As", "As", "As", "In", "In", "Al", "As", "Al", "As", "As", "As", "In", "In", "Al", "As", "Al", "As", "As", "As", "In", "In", "Al", "As", "Al", "As", "As", "As", "In", "In", "Al", "Al", "As", "As", "As", "As", "In", "In", "Na", "Na", "Al", "Na", "As", "Na", "As", "As", "Na", "Na", "Na", "Na", "Na", "Na", "Na", "Na", "Na", "Na", "Na", "Na"], "cartesian_positions_angstrom": [[-2.464, 4.576, -14.986], [1.515, 3.638, -13.997], [-0.834, 3.63, -13.497], [-3.359, 6.761, -13.244], [-0.013, 9.401, -12.509], [1.51, 5.296, -11.603], [2.422, 7.884, -11.978], [0.443, 1.46, -10.156], [0.042, 10.57, -9.498], [-0.065, 4.666, -9.372], [2.038, 8.897, -9.459], [2.108, 3.49, -8.68], [-0.013, 11.778, -7.272], [0.038, 5.888, -7.256], [2.088, 7.277, -7.362], [-2.062, 7.216, -7.305], [0.0, 10.455, -5.194], [0.0, 4.554, -5.194], [2.078, 2.951, -5.194], [2.078, 8.852, -5.194], [4.156, 5.901, -3.117], [-2.078, 7.249, -3.117], [0.0, 5.901, -3.117], [2.078, 7.249, -3.117], [0.0, 10.455, -1.039], [0.0, 4.554, -1.039], [2.078, 2.951, -1.039], [2.078, 8.852, -1.039], [4.156, 5.901, 1.039], [-2.078, 7.249, 1.039], [0.0, 5.901, 1.039], [2.078, 7.249, 1.039], [0.0, 10.455, 3.117], [0.0, 4.554, 3.117], [2.078, 2.951, 3.117], [2.078, 8.852, 3.117], [4.156, 5.901, 5.194], [-2.078, 7.249, 5.194], [0.0, 5.901, 5.194], [2.078, 7.249, 5.194], [0.011, 10.382, 7.21], [-0.012, 4.594, 7.291], [2.117, 8.819, 7.304], [-2.12, 8.855, 7.273], [-0.006, 11.65, 9.277], [-0.003, 5.987, 9.328], [2.158, 7.223, 9.437], [-2.169, 7.236, 9.405], [0.072, 10.178, 11.266], [-0.09, 4.826, 11.466], [1.896, 3.123, 11.361], [2.319, 8.76, 11.632], [2.295, 5.933, 12.382], [-2.476, 6.225, 12.372], [-0.948, 2.069, 14.324], [0.215, 9.49, 14.067], [1.436, 2.879, 14.332], [-0.259, 5.555, 14.492], [-3.143, 6.407, 15.168], [1.516, 7.91, 16.099], [2.47, 5.233, 16.393], [-0.017, 2.285, 17.361], [-1.106, 7.688, 17.067], [-2.579, 4.604, 17.366], [-0.654, 4.657, 20.27], [1.535, 7.373, 19.372], [-2.862, 7.388, 20.735], [-0.656, 10.327, 20.053], [-3.063, 4.851, 24.3], [-0.177, 7.719, 22.617], [-1.088, 2.122, 23.0], [1.68, 4.846, 22.994]]}, "structure_relaxed_in_r2scan": {"lattice_angstrom": [[4.156, 5.901, 0.0], [-4.156, 5.901, 0.0], [-0.232, 3.506, 39.032]], "species": ["As", "As", "Al", "Na", "Na", "Na", "As", "Na", "As", "As", "In", "In", "Al", "Al", "As", "As", "As", "As", "In", "In", "Al", "As", "Al", "As", "As", "As", "In", "In", "Al", "As", "Al", "As", "As", "As", "In", "In", "Al", "As", "Al", "As", "As", "As", "In", "In", "Al", "Al", "As", "As", "As", "As", "In", "In", "Na", "Na", "Al", "Na", "As", "Na", "As", "As", "Na", "Na", "Na", "Na", "Na", "Na", "Na", "Na", "Na", "Na", "Na", "Na"], "cartesian_positions_angstrom": [[-2.451, 4.552, -14.926], [1.524, 3.616, -13.957], [-0.816, 3.655, -13.436], [-3.346, 6.736, -13.221], [0.006, 9.348, -12.55], [1.55, 5.282, -11.563], [2.453, 7.867, -11.931], [0.56, 1.5, -10.155], [0.02, 10.579, -9.508], [-0.115, 4.699, -9.375], [2.025, 8.904, -9.478], [2.065, 3.614, -8.497], [-0.039, 11.757, -7.299], [0.026, 5.897, -7.273], [2.08, 7.285, -7.349], [-2.09, 7.203, -7.276], [0.0, 10.455, -5.194], [0.0, 4.554, -5.194], [2.078, 2.951, -5.194], [2.078, 8.852, -5.194], [4.156, 5.901, -3.117], [-2.078, 7.249, -3.117], [0.0, 5.901, -3.117], [2.078, 7.249, -3.117], [0.0, 10.455, -1.039], [0.0, 4.554, -1.039], [2.078, 2.951, -1.039], [2.078, 8.852, -1.039], [4.156, 5.901, 1.039], [-2.078, 7.249, 1.039], [0.0, 5.901, 1.039], [2.078, 7.249, 1.039], [0.0, 10.455, 3.117], [0.0, 4.554, 3.117], [2.078, 2.951, 3.117], [2.078, 8.852, 3.117], [4.156, 5.901, 5.194], [-2.078, 7.249, 5.194], [0.0, 5.901, 5.194], [2.078, 7.249, 5.194], [0.011, 10.384, 7.198], [-0.018, 4.598, 7.279], [2.118, 8.819, 7.312], [-2.122, 8.861, 7.28], [-0.012, 11.652, 9.277], [-0.0, 5.989, 9.336], [2.156, 7.225, 9.403], [-2.168, 7.244, 9.376], [0.072, 10.188, 11.235], [-0.081, 4.859, 11.467], [1.89, 3.13, 11.355], [2.333, 8.744, 11.639], [2.31, 5.886, 12.555], [-2.465, 6.222, 12.38], [-0.897, 2.082, 14.346], [0.213, 9.526, 14.104], [1.449, 2.91, 14.218], [-0.262, 5.568, 14.618], [-3.1, 6.456, 15.176], [1.518, 7.888, 16.021], [2.432, 5.227, 16.584], [-0.034, 2.198, 17.489], [-1.056, 7.676, 17.21], [-2.573, 4.568, 17.415], [-0.623, 4.6, 20.217], [1.516, 7.343, 19.475], [-2.884, 7.284, 20.711], [-0.678, 10.26, 20.045], [-3.0, 4.867, 24.23], [-0.222, 7.729, 22.595], [-1.1, 2.104, 22.93], [1.681, 4.862, 22.94]]}}, {"contact_face": "(110)", "contact_strains_percent": [-1.2, -1.6], "area_angstrom2": 73.6, "formula": "Al17As39In18Na30", "electron_barrier_eV": 0.52, "hole_barrier_eV": 0.84, "interface_energy_J_per_m2": -0.69, "rough_electron_barriers_at_the_semiconductors_upper_and_lower_faces_from_the_field_in_its_middle_eV": [0.87, 0.17], "k_mesh": [4, 4, 1], "largest_force_eV_per_angstrom": 0.056, "relaxation_settled": true, "thickest_mixed_layer_angstrom": 3.9, "contact_atoms": 30, "contact_atoms_over_3.6_angstrom_from_the_semiconductors": 7, "structure_from_the_learned_potential": {"lattice_angstrom": [[4.156, 5.901, 0.0], [-8.311, 5.901, 0.0], [-4.185, -2.266, 38.065]], "species": ["As", "As", "As", "Na", "Na", "Na", "Al", "Na", "Na", "As", "As", "As", "In", "In", "In", "Al", "Al", "Al", "As", "As", "As", "As", "As", "As", "In", "In", "In", "Al", "As", "Al", "As", "Al", "As", "As", "As", "As", "In", "In", "In", "Al", "As", "Al", "As", "Al", "As", "As", "As", "As", "In", "In", "In", "Al", "As", "Al", "As", "Al", "As", "As", "As", "As", "In", "In", "In", "Al", "Al", "Al", "As", "As", "As", "As", "As", "As", "In", "In", "In", "Na", "Na", "Na", "Na", "Na", "Na", "As", "Na", "Al", "As", "As", "Na", "Na", "Na", "Na", "Na", "Na", "Na", "Na", "Na", "Na", "Na", "Na", "Na", "Na", "Na", "Na", "Na", "Na"], "cartesian_positions_angstrom": [[-2.378, 6.501, -13.55], [2.194, 7.636, -13.12], [-5.789, 8.069, -11.929], [2.23, 5.061, -11.705], [-2.216, 4.341, -11.718], [-6.138, 5.244, -11.478], [-3.425, 7.596, -11.718], [-0.244, 7.237, -11.47], [-0.154, 1.586, -10.794], [-4.252, 4.558, -9.446], [0.021, 4.618, -9.487], [-4.099, 10.707, -9.398], [-2.265, 8.751, -9.466], [-6.055, 8.971, -9.329], [-2.126, 3.313, -8.779], [-0.05, 5.861, -7.312], [-4.176, 5.856, -7.299], [-4.077, 11.797, -7.25], [-6.19, 7.291, -7.317], [-2.111, 7.242, -7.308], [2.081, 7.164, -7.255], [-4.156, 4.554, -5.194], [-4.156, 10.455, -5.194], [0.0, 4.554, -5.194], [-2.078, 8.852, -5.194], [2.078, 2.951, -5.194], [-2.078, 2.951, -5.194], [-4.156, 5.901, -3.117], [-2.078, 7.249, -3.117], [4.156, 5.901, -3.117], [-6.233, 7.249, -3.117], [0.0, 5.901, -3.117], [2.078, 7.249, -3.117], [-4.156, 4.554, -1.039], [-4.156, 10.455, -1.039], [0.0, 4.554, -1.039], [-2.078, 8.852, -1.039], [2.078, 2.951, -1.039], [-2.078, 2.951, -1.039], [-4.156, 5.901, 1.039], [-2.078, 7.249, 1.039], [4.156, 5.901, 1.039], [-6.233, 7.249, 1.039], [0.0, 5.901, 1.039], [2.078, 7.249, 1.039], [-4.156, 4.554, 3.117], [-4.156, 10.455, 3.117], [0.0, 4.554, 3.117], [-2.078, 8.852, 3.117], [-6.233, 8.852, 3.117], [-2.078, 2.951, 3.117], [-4.156, 5.901, 5.194], [-2.078, 7.249, 5.194], [4.156, 5.901, 5.194], [-6.233, 7.249, 5.194], [0.0, 5.901, 5.194], [2.078, 7.249, 5.194], [-0.029, 4.535, 7.236], [-4.12, 10.452, 7.242], [-4.172, 4.534, 7.246], [-2.107, 2.928, 7.301], [-6.223, 8.887, 7.264], [-2.073, 8.793, 7.351], [-4.162, 11.865, 9.252], [-0.026, 5.842, 9.317], [-4.134, 5.814, 9.345], [2.031, 7.23, 9.388], [-6.178, 7.268, 9.366], [-2.099, 7.238, 9.508], [-0.051, 4.387, 11.296], [-4.129, 10.64, 11.338], [-4.188, 4.463, 11.393], [-6.102, 9.017, 11.392], [-2.163, 2.767, 11.658], [-2.194, 8.851, 11.75], [1.834, 5.96, 12.577], [-2.011, 5.957, 12.379], [-6.17, 6.244, 12.094], [-0.252, 3.453, 14.072], [0.069, 8.072, 14.421], [-4.509, 5.311, 14.252], [-5.581, 8.232, 14.176], [-4.138, 10.852, 14.199], [-2.988, 8.03, 14.519], [-1.878, 5.867, 15.3], [-2.154, 9.849, 16.047], [-0.142, 4.548, 17.264], [2.202, 7.136, 17.171], [-1.733, 7.539, 17.606], [-4.88, 9.453, 16.965], [-3.712, 4.646, 17.294], [-6.7, 6.77, 16.504], [-1.62, 5.378, 20.621], [-3.491, 2.274, 20.421], [-2.451, 10.297, 19.665], [2.098, 4.947, 20.329], [-4.642, 7.382, 20.109], [0.16, 2.013, 19.909], [-2.712, 7.617, 23.207], [-4.077, 4.428, 23.252], [-6.721, 6.681, 23.061], [0.505, 6.473, 24.089], [-5.109, 10.232, 23.601], [-0.693, 3.358, 23.291]]}, "structure_relaxed_in_r2scan": {"lattice_angstrom": [[4.156, 5.901, 0.0], [-8.311, 5.901, 0.0], [-4.198, -2.249, 38.061]], "species": ["As", "As", "As", "Na", "Na", "Na", "Al", "Na", "Na", "As", "As", "As", "In", "In", "In", "Al", "Al", "Al", "As", "As", "As", "As", "As", "As", "In", "In", "In", "Al", "As", "Al", "As", "Al", "As", "As", "As", "As", "In", "In", "In", "Al", "As", "Al", "As", "Al", "As", "As", "As", "As", "In", "In", "In", "Al", "As", "Al", "As", "Al", "As", "As", "As", "As", "In", "In", "In", "Al", "Al", "Al", "As", "As", "As", "As", "As", "As", "In", "In", "In", "Na", "Na", "Na", "Na", "Na", "Na", "As", "Na", "Al", "As", "As", "Na", "Na", "Na", "Na", "Na", "Na", "Na", "Na", "Na", "Na", "Na", "Na", "Na", "Na", "Na", "Na", "Na", "Na"], "cartesian_positions_angstrom": [[-2.36, 6.526, -13.519], [2.205, 7.646, -13.082], [-5.777, 8.081, -11.893], [2.224, 5.075, -11.716], [-2.216, 4.35, -11.733], [-6.14, 5.236, -11.545], [-3.415, 7.631, -11.723], [-0.233, 7.276, -11.512], [-0.142, 1.595, -10.818], [-4.26, 4.562, -9.437], [0.013, 4.624, -9.465], [-4.106, 10.712, -9.387], [-2.264, 8.76, -9.448], [-6.064, 8.978, -9.332], [-2.136, 3.279, -8.803], [-0.055, 5.86, -7.309], [-4.18, 5.854, -7.305], [-4.079, 11.799, -7.254], [-6.196, 7.294, -7.309], [-2.116, 7.234, -7.29], [2.079, 7.159, -7.239], [-4.156, 4.554, -5.194], [-4.156, 10.455, -5.194], [0.0, 4.554, -5.194], [-2.078, 8.852, -5.194], [2.078, 2.951, -5.194], [-2.078, 2.951, -5.194], [-4.156, 5.901, -3.117], [-2.078, 7.249, -3.117], [4.156, 5.901, -3.117], [-6.233, 7.249, -3.117], [0.0, 5.901, -3.117], [2.078, 7.249, -3.117], [-4.156, 4.554, -1.039], [-4.156, 10.455, -1.039], [0.0, 4.554, -1.039], [-2.078, 8.852, -1.039], [2.078, 2.951, -1.039], [-2.078, 2.951, -1.039], [-4.156, 5.901, 1.039], [-2.078, 7.249, 1.039], [4.156, 5.901, 1.039], [-6.233, 7.249, 1.039], [0.0, 5.901, 1.039], [2.078, 7.249, 1.039], [-4.156, 4.554, 3.117], [-4.156, 10.455, 3.117], [0.0, 4.554, 3.117], [-2.078, 8.852, 3.117], [-6.233, 8.852, 3.117], [-2.078, 2.951, 3.117], [-4.156, 5.901, 5.194], [-2.078, 7.249, 5.194], [4.156, 5.901, 5.194], [-6.233, 7.249, 5.194], [0.0, 5.901, 5.194], [2.078, 7.249, 5.194], [-0.028, 4.523, 7.223], [-4.117, 10.445, 7.234], [-4.174, 4.527, 7.237], [-2.108, 2.927, 7.309], [-6.22, 8.883, 7.278], [-2.071, 8.789, 7.36], [-4.158, 11.856, 9.251], [-0.018, 5.827, 9.312], [-4.13, 5.805, 9.343], [2.034, 7.219, 9.368], [-6.174, 7.259, 9.36], [-2.091, 7.225, 9.493], [-0.045, 4.372, 11.285], [-4.128, 10.633, 11.328], [-4.186, 4.468, 11.392], [-6.095, 9.001, 11.416], [-2.172, 2.757, 11.659], [-2.192, 8.835, 11.754], [1.822, 5.944, 12.606], [-1.99, 5.942, 12.415], [-6.177, 6.234, 12.122], [-0.253, 3.455, 14.112], [0.077, 8.084, 14.471], [-4.512, 5.324, 14.282], [-5.582, 8.231, 14.167], [-4.134, 10.869, 14.208], [-2.971, 8.045, 14.49], [-1.898, 5.886, 15.325], [-2.164, 9.845, 16.028], [-0.213, 4.542, 17.33], [2.189, 7.128, 17.293], [-1.736, 7.56, 17.638], [-4.878, 9.466, 16.996], [-3.731, 4.64, 17.341], [-6.712, 6.765, 16.562], [-1.618, 5.385, 20.56], [-3.511, 2.286, 20.404], [-2.486, 10.337, 19.618], [2.096, 4.893, 20.291], [-4.65, 7.398, 20.1], [0.141, 1.982, 19.944], [-2.675, 7.657, 23.132], [-4.063, 4.46, 23.202], [-6.725, 6.694, 22.989], [0.536, 6.434, 24.014], [-5.094, 10.221, 23.514], [-0.675, 3.404, 23.249]]}}], "notes_on_the_results": {"notes": ["in cells 1, 2 and 3 the two interfaces together are rich in the semiconductor's anions, as the search could choose among a face's endings and add atoms; a real contact with fewer to draw on could have another barrier", "in cell 1 none of the contact's atoms is clear of the semiconductor's, so the Fermi level is the reacted layer's, which needn't be a metal", "in cells 2 and 3 part of the thin contact has sheared or left its crystal's sites, and the interface energy includes what that gained", "at electron barriers under 0.08 eV the Fermi level is inside r²SCAN's own conduction band, whose electrons may hold the barrier up", "in all of its cells the two crystals have mixed, so the interface isn't abrupt: the barrier there is that of the mixed layer found, and not of the contact's own crystal and face, and the interface energy includes the heat of that reaction, as far as this thin cell and short search let it go", "the search could add or remove atoms at the chemical potentials given, as if from a reservoir, and the interface energy includes what that gained; had the two crystals been their only source, with pure elements left over or the alloy's proportions shifted, the same cells would give −0.55 J/m², or less if those elements reacted in turn", "in cell 1 the thin contact has sheared, changed its structure or lost its order, as most atoms in its middle have left its crystal's sites, and the interface energy includes what that gained"]}, "run_times": ["structure search with the learned potential PET-MAD, 3 runs (72 to 104 atoms): 352 to 466 s each on 16 vCPUs (AMD EPYC).", "r²SCAN relaxation in our DFT code, 3 runs (72 to 104 atoms): 70 to 120 s each on 16 vCPUs (Intel Xeon).", "r²SCAN single point in our DFT code (102 atoms): 270 s on 16 vCPUs (Intel Xeon).", "r²SCAN single point in our DFT code, 2 runs (72 to 104 atoms): 131 to 282 s each on 16 vCPUs (Intel Xeon)."]}